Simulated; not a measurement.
{"formula": "CaNiGe2Si", "space_group": "I4mm", "property": "optical response and colour of a metal", "method": {"name": "r²SCAN", "program": "dft", "known_error": "In our tests on 21 metals, its reflectance near 633 nm missed the measured one by 4 percentage points in the median, but by 19 to 28 in copper, TiN and AuAl₂, and in an earlier test by 38 in VN."}, "notes": ["The spectrum is that of independent particles, without local fields or spin–orbit coupling. The free electrons' damping isn't calculated, but taken as 0.1 eV. The transitions between bands are smeared by 0.1 eV, and their lifetimes, which would smooth peaks and dips, are left out.", "A reflectance is a flat surface's at normal incidence, and the colour is that of its mirror reflection in daylight. They and ε are means over polarisations. The film is free-standing and has that mean ε, and the sunlight is AM1.5G. The sphere is far smaller than the wavelength, and a value for a range is a mean over photon energy. The dip is the lowest clear local minimum from 390 to 750 nm, and its place is only rough.", "The lowest plasmon is taken as the first energy at which ε₁ rises through zero with an ε₂ under 2, or under 5 if that zero is sharp. The strongest peak of energy loss can lie far higher. Over 8 eV ε₁ often grazes zero, so the plasmon can be many eV wide, and another zero could have counted. Its energy hasn't been tested against measurement."], "values": {"unscreened_plasma_energy_of_free_electrons_eV": 5.16, "least_unscreened_plasma_energy_over_polarisations_eV": 4.5, "polarisation_of_plasmon_and_onset": "across c", "lowest_plasmon_eV": 15.7, "interband_onset_eV": null, "reflectance_percent": {"450 nm": 57, "550 nm": 52, "633 nm": 51, "650 nm": 52}, "permittivity_at_633_nm": {"ε1": 3.0, "ε2": 16}, "dip_in_reflectance": {"wavelength_nm": 600, "reflectance_percent": 50}, "interband_ε2": {"0.5 eV": 52, "0.75 eV": 34, "1 eV": 47, "1.25 eV": 24, "1.5 eV": 17, "2 eV": 16, "3 eV": 19, "5 eV": 9.6}, "colour_CIELAB": {"L*": 77, "a*": 1, "b*": -5, "C*": 5}, "sunlight_absorbed_by_an_opaque_piece_percent": 40, "daylight_through_a_10_nm_film_percent": 22, "width_of_hyperbolic_range_eV": 0.0, "absorption_of_a_small_sphere_in_water_um2_per_um3": {"400 to 700 nm": 12, "700 to 1350 nm": 5.6}, "mean_interband_ε2_from_800_to_2500_nm": 33}, "structure": {"cell": {"a": 4.24, "c": 9.662}, "sites": [["Ca", "2a", 0, 0, 0], ["Ni", "2a", 0, 0, 0.358], ["Ge", "4b", 0, 0.5, 0.247], ["Si", "2a", 0, 0, 0.5875]], "relaxed_in": "r²SCAN", "starting_structure": "a calculated one from the Open Quantum Materials Database"}, "ground_state": {"method": "r²SCAN", "program": "dft", "energy_above_hull_meV_per_atom": 88, "magnetic_order": "none"}, "notes_on_the_results": {"notes": ["The free electrons' plasma energy is 5.16 eV (5.5 across c and 4.5 along c). The plasmon is given for light polarised across c, where the crystal conducts best. That polarisation's ε₁ first rises through zero at 2.08 eV, but with an ε₂ of 17 that is too damped to count as a plasmon. The lowest zero that is sharp, or has little loss, is the plasmon at 15.70 eV.", "Up to 8 eV, the mean ε₂ of the transitions between bands has a local peak of 22 at 2.7 eV. For light polarised across c, the ε₂ of the transitions between bands is already over 1 at 0.3 eV, the lowest energy that is looked at, so no onset is given. A clear window, in which it stays under 1 just above the plasmon, is looked for only where the plasmon lies under 5 eV.", "At 633 nm, by axis, ε is −3.0 + 17i across c and 15 + 15i along c. Depending on the polarisation, it reflects 54% across c and 45% along c, a contrast of 10 points by the unrounded values.", "The absorption of a small sphere of it in water has no strong, clear peak between 0.5 and 5 eV, but rises to 55 μm² per μm³ by 5 eV. The sphere's plasmon needs ε₁ near −3.5 and a small ε₂.", "From 1.33 eV to 2.07 eV, ε₁ is negative for one polarisation and positive for another, and that is the widest of several such stretches. But to count as hyperbolic it has to be larger in size than ε₂ in both, and no such range is 0.05 eV wide. Within that stretch it comes nearest at 1.52 eV, where ε is −11 + 22i across c and 5.4 + 10i along c."]}, "run_times": {"this_property": ["r²SCAN single point with independent-particle optics (5 atoms, 800 k-points, 400-point k-mesh for the optics, 68 bands, k·p interpolation between the k-points): 1.7 min on 4 vCPUs (Intel Xeon)."]}}